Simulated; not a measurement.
{"formula": "CsTlPuSe3", "space_group": "P2_1/m", "property": "relaxed structure and formation energy", "method": {"name": "r²SCAN+rVV10", "program": "dft", "known_error": "On compounds of Pa to Cm in our tests, with or without rVV10, it missed over 50 measured formation enthalpies by 0.07 to 0.08 eV per atom and 147 volumes by 2.2% on average."}, "notes": ["A learned potential took the relaxation's first steps, and DFT finished it. No distortion of lower symmetry was looked for, except any that an order of spins or orbitals brings, so the crystal may be unstable against one.", "The hull is built from a list of measured and predicted phases of these elements, in the same method. Most of those were relaxed by a learned potential and then loosely by DFT, which in a few left the potential's cell as it was.", "In our tests the cohesive energies of Th to Cm missed by up to 1 eV per atom.", "Without spin–orbit coupling, which lowers free atoms of Tl, Pb, Bi and Po, the cohesive energy is too high.", "The density takes Pu's mass number as 244.", "A label such as Se1 counts that element's sites, in the structure's order.", "The formation energy is relative to bcc Cs, hcp Tl, distorted δ-Pu (not its usual form, antiferromagnetic in r²SCAN+rVV10, unlike the real metal) and trigonal Se.", "Our list of phases has no other structure of this formula, so none was compared.", "A partly filled 5f shell has several states in r²SCAN, and a calculation can end in one that is up to 0.1 eV per atom above the lowest, with another gap and another ranking of the magnetic orders.", "The moments on plutonium are the spins alone, without the orbital moment, which opposes the spin and is usually as large or larger. The real moments on plutonium, and their order, may be quite different, or they may vanish. With five 5f electrons plutonium's real moment is about 1 μB at most, and with six it is zero, so a larger spin here doesn't mean a larger real moment.", "Plutonium has no stable isotope, so this crystal is radioactive.", "r²SCAN+rVV10 can choose the wrong magnetic order, or give one to a crystal that really has none."], "values": {"formation_energy_eV_per_atom": -1.331, "energy_above_hull_meV_per_atom": 26, "cohesive_energy_eV_per_atom": 3.82, "band_gap_eV": 0.37, "gap_is_direct": false, "least_direct_gap_eV": 0.48, "density_g_per_cm3": 6.89, "volume_Å3_per_atom": 32.88, "magnetic_order": "antiferromagnetic", "kind_of_order_is_decided_in_this_method": true, "net_moment_μB_per_formula_unit": 0.0, "dimensions_of_bonding": 3, "is_polar": false, "nearest_neighbours_Å": {"Pu–Se": 2.71, "Tl–Se": 2.98, "Cs–Se": 3.5}, "neighbours": {"Cs": "6 Se at 3.50 to 3.80 Å", "Tl": "3 Se (1 at 2.98 and 2 at 3.03 Å) [TlSe₃ trigonal pyramid; 2 more Se at 3.62 Å]", "Pu": "6 Se (1 at 2.71, 2 at 2.83 and 3 at 2.91 Å) [PuSe₆ octahedron, angles 82 to 100°]", "Se1": "1 Pu at 2.71 Å, 2 Tl at 3.03 Å and 2 Cs at 3.50 Å", "Se2": "2 Pu at 2.83 Å, 1 Tl at 2.98 Å and 1 Cs at 3.54 Å", "Se3": "3 Pu at 2.91 Å and 3 Cs (2 at 3.72 and 1 at 3.80 Å)"}, "shortest_distances_of_other_pairs_Å": {"Cs–Tl": 3.97}, "lowest_mixture_of_other_formulas": [{"formula": "CsPuSe2", "space_group": "P6_3/mmc", "share_of_atoms": 0.458, "formation_energy_eV_per_atom": -1.832, "structure_is_from": "Alexandria"}, {"formula": "Tl4PuSe4", "space_group": "C2/m", "share_of_atoms": 0.281, "formation_energy_eV_per_atom": -0.864, "structure_is_from": "Alexandria"}, {"formula": "CsTlSe2", "space_group": "C2/c", "share_of_atoms": 0.167, "formation_energy_eV_per_atom": -0.842, "structure_is_from": "OQMD"}, {"formula": "CsPu2Se6", "space_group": "Immm", "share_of_atoms": 0.094, "formation_energy_eV_per_atom": -1.423, "structure_is_by_analogy": true}], "energy_above_that_mixture_meV_per_atom": 26}, "structure": {"cell": {"a": 8.907, "b": 4.319, "c": 10.327, "beta": 96.81}, "sites": [["Cs", "2e", 0.089, 0.25, 0.1851], ["Tl", "2e", 0.7484, 0.25, 0.5075], ["Pu", "2e", 0.4142, 0.25, 0.8286], ["Se", "2e", 0.15, 0.25, 0.6681], ["Se", "2e", 0.4766, 0.25, 0.3098], ["Se", "2e", 0.6871, 0.25, 0.014]], "relaxed_in": "r²SCAN+rVV10", "before_relaxation": {"source": "a calculated one from the Alexandria database", "space_group": "P2_1/m", "cell": {"a": 9.039, "b": 4.325, "c": 10.86, "beta": 95.78}, "sites": [["Cs", "2e", 0.0914, 0.25, 0.1868], ["Tl", "2e", 0.7398, 0.25, 0.4844], ["Pu", "2e", 0.4182, 0.25, 0.8387], ["Se", "2e", 0.1584, 0.25, 0.6849], ["Se", "2e", 0.4727, 0.25, 0.2955], ["Se", "2e", 0.6826, 0.25, 0.0116]]}}, "notes_on_the_results": {"notes": ["Through its 3 Se, Tl shares edges with 2 Pu, and corners with 2 Tl (Tl–Se–Tl 91°). Through its 6 Se, Pu shares edges with 2 Tl and 4 Pu. That count leaves out Cs.", "The strongest bonds, judged by their lengths, form a three-dimensional network only if contacts that aren't among the listed neighbours are counted too, of which the shortest is Cs–Tl at 3.97 Å.", "Its gap is called direct or indirect in the zone of the magnetic cell, which is twice as large as the crystal's primitive cell and folds its bands. r²SCAN puts the filled 5f levels of plutonium too high and the empty ones too low, so the real gap may be much wider than r²SCAN's. The calculation leaves out spin–orbit coupling, which may narrow or close its gap. In our tests on 202 insulators with thallium, it took 0.15 eV off the gap in the median, and up to 1.0.", "Its bands and formation energy have no values with spin–orbit coupling, since the further runs for that didn't find the crystal's gap again, even without the coupling. In r²SCAN+rVV10 their gaps are 0.31 eV with it and 0.09 eV without it, on their own k-mesh."]}, "run_times": {"relaxation_and_ground_state": ["The learned potential PET-OMat, first guess at the structure, which DFT may not use (12 atoms): 7 s on 4 vCPUs (Intel Xeon).", "r²SCAN+rVV10 single point (12 atoms, 24 k-points, spin-polarised): 3.0 min on 4 vCPUs (Intel Xeon).", "r²SCAN+rVV10 single point, 16 runs (spin-polarised): from 15 s to 4.1 min (both of those: 12 atoms, 60 k-points, light settings) on 16 vCPUs, summing to 24 min.", "r²SCAN+rVV10 single point (48 atoms, 18 k-points, spin-polarised, light settings): 7.8 min on 32 vCPUs (Intel Xeon).", "r²SCAN+rVV10 relaxation (12 atoms, 48 k-points, spin-polarised, 7 steps): 4.2 min on 16 vCPUs (Intel Xeon).", "r²SCAN+rVV10 single point with band energies, 3 runs (24 atoms, spin-polarised): from 4.7 min (50 k-points, bands at 22 k-points) to 14 min (18 k-points, bands at 15 k-points) on 16 vCPUs (Intel Xeon), summing to 25 min.", "r²SCAN+rVV10+SOC single point with band energies (24 atoms, 18 k-points, bands at 15 k-points): 33 min on 16 vCPUs (Intel Xeon).", "Together these used 27 vCPU-hours."]}}